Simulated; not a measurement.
{"formula": "BaSr2WO6", "space_group": "P2_1/c", "property": "lattice thermal conductivity", "of": {"temperature_K": 300}, "method": {"name": "harmonic phonons by finite displacements in r²SCAN", "program": "Our DFT code for the forces and phonopy 4.13 for the interpolation, with our own scripts for the force constants and sums", "known_error": "In our tests of r²SCAN, 11 of 136 crystals with a measured structure had an imaginary mode, and in 7 crystals whose lowest mode was at 20i to 73i cm⁻¹, VASP's lay within 9 cm⁻¹ of it."}, "notes": ["Wavevectors q are in the reciprocal axes of the conventional cell.", "The values leave out spin–orbit coupling.", "The remaining notes are on the crystal's structure and ground state.", "In a wide-gap oxide of Ti, V, Nb, Ta, Mo or W, the gap in r²SCAN is typically 0 to 15% below the measured edge of absorption, by our tests."], "caution": "Some of these results are doubtful; see the notes after them.", "values": {"conductivity_W_per_m_K": null}, "structure": {"cell": {"a": 5.848, "b": 6.309, "c": 10.252, "beta": 123.88}, "sites": [["Ba", "2a", 0, 0, 0], ["Sr", "4e", 0.2207, 0.0464, 0.733], ["W", "2d", 0.5, 0, 0.5], ["O", "4e", 0.1896, 0.1566, 0.4663], ["O", "4e", 0.262, 0.7477, 0.909], ["O", "4e", 0.4103, 0.0842, 0.295]], "relaxed_in": "r²SCAN", "starting_structure": "a calculated one from the Alexandria database"}, "ground_state": {"method": "r²SCAN", "program": "our DFT code", "energy_above_hull_meV_per_atom": 77, "magnetic_order": "none"}, "notes_on_the_results": {"notes": ["No conductivity was calculated, since the Boltzmann equation needs every phonon to be real.", "There are imaginary modes at 3 of the 8 wavevectors that were calculated. The lowest calculated mode is 74i cm⁻¹ at q = (1/2, 0, 0). It has 48% of its kinetic energy on Ba, 38% on O and 14% on Sr. O moves furthest. So the crystal would distort at 0 K, unless zero-point motion prevents it. Heat can make such a structure stable, which harmonic phonons can't show."]}, "run_times": {"this_property": ["Our DFT code, r²SCAN single point (20 atoms, 64 k-points): 39 s on 4 vCPUs (Intel Xeon).", "Our DFT code, r²SCAN single point, 144 runs: from 8 s (20 atoms, 64 k-points) to 48 s (40 atoms, 32 k-points) on 16 vCPUs, summing to 63 min.", "Our DFT code, r²SCAN DFPT permittivity and Born charges with their ground state (20 atoms, 36 k-points, further k-points of its own for the field's response): 14 s on 16 vCPUs (Intel Xeon).", "phonopy, phonon spectrum and thermal properties from given force constants (20 atoms): 5 s on 4 vCPUs (AMD EPYC).", "phonopy, phonon density of states from given force constants (20 atoms): 2 s on 4 vCPUs (AMD EPYC).", "Together these used 17 vCPU-hours."]}}